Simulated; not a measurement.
{"formula": "Y3Pd13B2", "space_group": "P6/mmm", "property": "electric field gradients and quadrupole couplings", "method": {"name": "r²SCAN", "program": "our DFT code", "known_error": "In our tests on 74 crystals, 83 quadrupole couplings of various elements lay typically 10% from the measured ones, and within 25% four times in five, though small ones can be far off."}, "notes": ["The gradients are for atoms at rest. Vzz is the tensor's principal value of largest size. A coupling is the size of eQVzz/h, for the isotope's tabulated quadrupole moment Q (Stone, IAEA, INDC(NDS)-0833, 2021). A site's number counts its element's sites in the structure's order."], "caution": "Some of these results are doubtful; see the notes after them.", "structure": {"cell": {"a": 5.335, "c": 12.074}, "sites": [["Y", "1a", 0, 0, 0], ["Y", "2e", 0, 0, 0.3342], ["Pd", "3g", 0.5, 0, 0.5], ["Pd", "4h", "1/3", "2/3", 0.3144], ["Pd", "6i", 0.5, 0, 0.1239], ["B", "2c", "1/3", "2/3", 0]], "relaxed_in": "r²SCAN", "starting_structure": "a guess, made by putting other elements into a known structure and scaling its cell"}, "values": {"sites": {"Y1": {"Vzz_1e21_V_per_m2": 5.88, "asymmetry": 0.0}, "Y2": {"Vzz_1e21_V_per_m2": 8.24, "asymmetry": 0.0}, "Pd1": {"Vzz_1e21_V_per_m2": 6.92, "asymmetry": 0.62, "isotope": "105Pd", "quadrupole_coupling_size_MHz": 110, "highest_NQR_line_MHz": 31.1}, "Pd2": {"Vzz_1e21_V_per_m2": -5.38, "asymmetry": 0.0, "isotope": "105Pd", "quadrupole_coupling_size_MHz": 85.9, "highest_NQR_line_MHz": 25.8}, "Pd3": {"Vzz_1e21_V_per_m2": -10.8, "asymmetry": 0.37, "isotope": "105Pd", "quadrupole_coupling_size_MHz": 172, "highest_NQR_line_MHz": 50.4}, "B": {"Vzz_1e21_V_per_m2": -0.63, "asymmetry": 0.0, "Vzz_axis": "along c", "isotope": "11B", "quadrupole_coupling_size_MHz": 0.618, "highest_NQR_line_MHz": 0.309}}}, "ground_state": {"method": "r²SCAN", "program": "our DFT code", "energy_above_hull_meV_per_atom": 84, "magnetic_order": "none"}, "notes_on_the_results": {"notes": ["By Löwdin's projections, B's p orbital along the axis of Vzz holds 0.92 electrons, and the two across it 0.80 each on average. These counts move charge from anions to cations, so they compare only between sites with like neighbours, and to about 0.03 electron. In our tests an imbalance of under 0.2 electron followed the gradient poorly.", "The gradient at Pd1, Pd2 and Pd3 is what is left of large parts that cancel. In our repeats of gradients over 0.3 × 10²¹ V/m² that passed our other checks, our DFT code's and VASP's sizes differed by over a quarter at 3 of 36 sites of Pd and 12 of 55 of Pt.", "At Y1, Y2, Pd1, Pd2 and Pd3, a coarser mesh of k-points may change the gradient by up to a quarter, or by 0.04 × 10²¹ V/m² where it is small."]}, "run_times": {"this_property": ["Our DFT code, r²SCAN single point with electric field gradients (18 atoms, 864 k-points): 9 s on 16 vCPUs (AMD EPYC).", "Our DFT code, r²SCAN single point with electric field gradients (18 atoms, 324 k-points): 36 s on 4 vCPUs (Intel Xeon).", "Our DFT code, r²SCAN single point (18 atoms, 324 k-points): 65 s on 4 vCPUs (Intel Xeon).", "Together these used 9.1 vCPU-minutes."]}}